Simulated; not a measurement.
{"material": "amorphous Ag₂₅Te₆₆Se₉", "nominal_atomic_percent": {"Ag": 25.0, "Se": 9.0, "Te": 66.0}, "how_its_cells_were_made": "The learned potential PET-MAD-S 1.6 cooled 6 melts of about 100 atoms (starting temperature 900 to 1000 K) at 7.2 to 7.9 K/ps, under 1 GPa and with its pressure corrected to DFT's, to 45% of their starting temperature, and then to 300 K in a few ps. VASP, in r²SCAN+rVV10 without spin, then relaxed each glass's atoms and volume at 0 K. The melts were cooled under a load, which was chosen to bring six trial glasses near their measured densities. So fast a quench leaves more disorder than a real glass has, and the composition may really crystallise or unmix.", "cell": "Number 5 of 6. One cell's values scatter about the glass's.", "atoms_in_the_cell": {"Ag": 24, "Se": 9, "Te": 64}, "structure": {"method": "A learned potential's quench, last relaxed in r²SCAN+rVV10 by our DFT code.", "cubic_cell_side_angstrom": 14.143, "positions_angstrom": {"Ag": [[4.0, 2.66, 4.68], [12.6, 11.65, 4.46], [0.86, 11.06, 2.63], [5.48, 11.59, 10.73], [7.32, 4.15, 13.64], [10.83, 13.77, 3.66], [3.77, 2.3, 9.24], [3.18, 0.04, 4.49], [2.95, 4.78, 13.6], [11.84, 9.04, 7.0], [7.77, 9.79, 9.91], [7.91, 5.9, 4.66], [2.45, 1.55, 2.07], [4.72, 12.5, 6.35], [7.14, 3.19, 4.23], [6.5, 0.01, 11.96], [12.08, 13.8, 6.5], [8.67, 8.64, 0.71], [11.46, 2.7, 12.59], [1.01, 13.52, 6.33], [13.21, 6.66, 13.7], [3.28, 6.85, 7.76], [2.41, 4.88, 3.86], [10.09, 13.54, 8.72]], "Se": [[3.42, 12.48, 2.48], [0.28, 3.01, 1.27], [11.3, 5.39, 12.3], [5.29, 7.63, 12.05], [11.86, 2.01, 4.97], [4.59, 1.88, 11.8], [0.79, 6.35, 7.95], [2.25, 13.61, 14.02], [8.58, 11.13, 6.01]], "Te": [[9.01, 0.38, 1.61], [3.76, 5.62, 11.01], [7.29, 13.29, 9.36], [13.46, 11.36, 7.18], [9.86, 11.08, 1.35], [12.11, 3.15, 9.62], [9.5, 2.75, 5.85], [2.26, 8.49, 2.15], [1.08, 7.57, 11.87], [0.6, 1.07, 4.22], [1.16, 3.54, 5.91], [12.7, 4.52, 5.59], [9.83, 5.91, 8.67], [2.66, 9.51, 13.08], [13.25, 13.35, 2.41], [0.39, 11.26, 13.77], [0.7, 3.3, 12.59], [3.09, 13.92, 8.08], [0.25, 9.58, 10.05], [2.89, 9.48, 8.73], [5.29, 6.32, 0.27], [7.74, 6.95, 10.27], [6.94, 4.53, 6.98], [6.19, 13.82, 2.1], [11.96, 5.83, 2.16], [12.32, 9.38, 13.93], [12.08, 14.06, 12.98], [7.23, 10.32, 12.65], [5.65, 10.37, 8.01], [10.58, 9.73, 4.12], [12.25, 12.98, 10.42], [9.84, 10.71, 8.26], [9.46, 12.18, 12.72], [6.18, 3.81, 11.14], [5.95, 0.66, 4.95], [4.17, 4.16, 7.12], [2.81, 12.14, 10.16], [11.67, 2.92, 1.41], [5.93, 8.76, 1.58], [10.98, 9.68, 11.31], [7.33, 11.36, 3.02], [5.03, 4.65, 2.87], [4.53, 10.83, 4.17], [12.23, 7.66, 9.54], [8.65, 3.2, 1.73], [8.65, 1.98, 12.0], [2.59, 7.53, 4.76], [6.38, 1.47, 8.21], [4.59, 2.71, 0.81], [9.08, 6.42, 12.88], [13.48, 0.83, 8.84], [1.44, 3.79, 9.87], [12.89, 8.7, 2.88], [1.54, 10.83, 5.45], [1.56, 0.67, 11.92], [9.78, 7.3, 6.23], [9.22, 6.35, 2.19], [1.13, 5.74, 1.41], [5.18, 12.12, 13.5], [9.24, 13.72, 5.93], [13.92, 7.4, 5.79], [5.86, 7.61, 7.41], [5.91, 7.94, 4.47], [9.51, 2.14, 9.18]]}}, "density": {"method": "The volume that VASP's r²SCAN+rVV10 gave after the learned potential's quench.", "known_error": "It was about 4% under the measured density in 32 chalcogenide glasses and films.", "g_per_cm3": 6.73}, "thermal_conductivity": {"method": "Calculated by the harmonic theory of Allen and Feldman, in r²SCAN+rVV10 without spin, by our plane-wave PAW DFT code. That relaxed the cell's atoms again at its volume, to 0.003 eV/Å, and found its force constants by perturbation theory, at 420 eV and Γ. They were interpolated to 4×4×4 wavevectors. The long-ranged forces of the Born charges are left out in this cell, where the filled and empty levels at that k-point, which may be a defect's, lie within 0.5 eV, and the levels there are smeared by 0.05 eV. A mode's diffusivity sums its couplings to the others by the heat flux, and we gave that sum's delta function a Gaussian's standard deviation of 0.29 meV, which is four spacings of the lower half of the modes. The modes have Bose–Einstein statistics, and the structure is frozen at every temperature. Anharmonicity, the long free paths of sound waves, any electrons' heat and a film's interfaces are left out.", "known_error": "It usually reads low, and it failed its check on changes. For about 35 chalcogenide glasses and films at room temperature, it gave a median of about 0.75 of the measured value, and 0.6 to 1.15 for eight in ten. Most bulk selenides read about 0.7, as did Ge₂Sb₂Te₅, the best-measured film, while one laboratory's films and two Te-rich glasses mostly read high. It followed the changes among bulk Ge–Ga–Se glasses, but among like tellurides it did worse than assuming none. Other temperatures are unchecked, and many such glasses soften or crystallise below 600 K.", "at_300_k_w_per_m_k": 0.205, "along_x_y_and_z_at_300_k_w_per_m_k": [0.213, 0.217, 0.186], "by_temperature_w_per_m_k": {"100 K": 0.191, "150 K": 0.2, "200 K": 0.203, "250 K": 0.204, "300 K": 0.205, "400 K": 0.206, "500 K": 0.207, "600 K": 0.207}}, "run_times": ["r²SCAN+rVV10 relaxation, perturbation theory and Allen–Feldman sums in our DFT code (97 atoms): 4,175 s on 16 vCPUs (AMD EPYC)."]}